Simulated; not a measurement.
{"kind": "the pinning of a ferroelectric domain wall by a point defect", "material": "HfO₂", "phase": "the polar orthorhombic phase (Pca2₁), with its long axis a, its polar and spacer layers of oxygen stacked along b, and its polar axis c. Its non-polar parent is taken as the cubic fluorite", "condition": "on its own relaxed lattice", "wall": "180° wall on (010), with the tetragonal pattern reversed and the polar layers in register, which is locally Pbca", "domains": "B is A under the operation (a,b,−c) about a cation's site of the cubic fluorite. The tetragonal pattern is the oxygen columns' alternating shift along a.", "route": "As the wall moves, the threefold oxygens pass through the cations' plane, into the next tetrahedron along c. A layer that is half switched shears towards the monoclinic phase, and isn't counted as a form of this wall.", "defect": "H in place of O, with a charge of +1", "site": "at (0.25, 0.75, 0.25) of the non-polar parent's cell. The oxygen's site has 3 cation neighbours in A and 3 in B", "method": "Plane-wave PAW DFT at 0 K, with no applied field and no zero-point energy, in our DFT code, whose builds are named with the runs below. The main method is r²SCAN+rVV10, on whose forces the structures were relaxed. The periodic cell has 168 sites and two walls, and is 35 Å long. Its vectors are held at the clean cell's, midway through a step. The defect repeats every 7.3 Å along the wall, one to 53 Å², and every energy is for that area. A uniform background balances its charge, with no correction. Its images make a charged sheet, whose field can attract a wall that is more polarisable than a domain. One wall was put at 4 places, 5.0 Å apart. At each, the defect began on its own site, wherever the switching had carried that, and its diffusion wasn't searched. Deep in a domain the defect lies 12.5 Å or more from either wall. Each time DFT relaxed it, the learned potential PET-MAD then relaxed 11 shaken copies, and DFT tried the lowest other forms that it found, and those from the wall's other places, if any. PET-MAD also relaxed up to 12 starts each time with one nearby oxygen moved by about 1 Å. DFT tried up to three low forms from those, and any like forms from the other places, short of a hop, which lowered none of the structures. Switching carries the defect along, and a wall that leaves it behind wasn't calculated. A wall's stated distance leaves out any slide or lean of under a fifth of a step. At its lowest place, the host's moves and any empty site count from a clean cell whose wall lies only about there, which can shift them by 0.1 Å or more. A climbing elastic band joins each place to the next. It began on the clean wall's path, and on another too where PET-MAD found a lower one from other orders of the moving rows. The values in r²SCAN, PBEsol, LDA and HSE06 are single points on the main method's structures, stretched to each one's own lattice, which tend to agree better than separate relaxations would. Our DFT code's energies are on a shifted 2×2×1 k-mesh, at a cutoff of 540 eV (510 in HSE06). Its search for lower electronic states was on for each of those points, which were closed shells, without spin.", "numerical_checks": "For 55 cases in AlN, GaN and ZnO, a cell of 1.5 or 2 times the area, with longer columns, changed 54 bindings by 0.012 eV on average (7% of their mean size, and 0.15 eV at most, though some under 0.04 eV rose by half or more), and one by 0.22 eV, or 46% (GaN's N vacancy with a charge of +3, which took another form in the wider cell). But the barrier through the defect, less the clean wall's, fell in 46 of the 47 that have one, on average by about 100% of its mean size, and in nine enough to change its sign. For three defects in PbTiO₃, at 2.25 times the area, those two changes were 27% and 87%. For six at HfO₂'s Pbca wall, at twice the area, they were 7% and 104%, and for a charged vacancy the second changed sign. At another of HfO₂'s (010) walls three bindings fell by 8 to 38%, most for a charged vacancy that had held the wall partway through a step. So barriers, and such bindings, hold only for the cell that is named. Other walls of fluorites, and the niobates, hadn't been compared so. In 16 cases VASP's bindings on the same structures differed by 4% on average. Three times as many shaken copies changed none of 15 defects in AlN, HfO₂ and PbTiO₃ by over 1 meV, but shakes can miss a lower form altogether. Only fluorites can have had such starts, and the method says if they did. ", "series": ["The 180° wall on (010), with the tetragonal pattern reversed and the polar layers in register, which is locally Pbca, moving so that the threefold oxygens pass through the cations' plane, into the next tetrahedron along c, in HfO₂, on its own relaxed lattice, with a defect at (0.25, 0.75, 0.25) of the non-polar parent's cell, in a supercell of 168 sites, changing the defect", "The 180° wall on (010), with the tetragonal pattern reversed and the polar layers in register, which is locally Pbca, moving so that the threefold oxygens pass through the cations' plane, into the next tetrahedron along c, with H in place of O, with a charge of +1, at (0.25, 0.75, 0.25) of the non-polar parent's cell, in a supercell of 168 sites, changing the crystal"], "lab_check": "No measured wall energy, barrier or binding energy was found for HfO₂ or ZrO₂, so these values are unchecked. Of the first twelve 180° walls calculated in Hf₀.₅Zr₀.₅O₂, the main method's lowest is the one that is locally Pbca, which is the one that has been imaged (PMC8814215). That is a weak test, since earlier calculations agree. A preprint's line scans find more La at two of HfO₂'s walls than in the domains (arXiv:2603.15041), and our mark, set beforehand, was that La paired with a vacancy binds by over 0.05 eV at more than half of the walls. It does so at four of the six that were calculated, one of them by only 0.07 eV, and the other two give no binding, since the vacancy hops. That too is weak, as it tests only a sign, and our rule for telling a hop was settled after those runs.", "frame": "The wall lies in the xy plane, with the domain A above it and B below, and a step moves it upwards, so that B grows. From the non-polar parent, A's cations are shifted against its anions towards +x, and B's towards −x, and at a 90° wall both towards +z as well. A row is a line of atoms along x.", "meanings": "The binding energy is how far the lowest of the wall's places lies below the defect deep in the domain that it prefers. It's about zero or negative for a defect that repels the wall. It's counted from the named site, and another may be far lower even in a domain. The highest climb is the largest rise from any place to a later one as the wall passes, where steps beyond those calculated are taken to have the clean barrier.", "binding_energy_eV": {"r²SCAN+rVV10": 0.001, "r²SCAN": 0.001, "PBEsol": 0.001, "LDA": 0.001, "HSE06": 0.0}, "energy_deep_in_B_less_that_deep_in_A_eV": {"r²SCAN+rVV10": 0.0, "r²SCAN": 0.001, "PBEsol": 0.0, "LDA": 0.0, "HSE06": 0.001}, "clean_wall's_barrier_eV": {"r²SCAN+rVV10": 0.826, "r²SCAN": 0.856, "PBEsol": 0.806, "LDA": 0.84, "HSE06": 0.93}, "barrier_of_the_step_through_the_defect_upwards_and_downwards_eV": {"r²SCAN+rVV10": [0.868, 0.782], "r²SCAN": [0.901, 0.808], "PBEsol": [0.844, 0.759], "LDA": [0.869, 0.79], "HSE06": [0.978, 0.883]}, "highest_climb_to_pass_the_defect_upwards_and_downwards_eV": {"r²SCAN+rVV10": [0.977, 0.976], "r²SCAN": [1.015, 1.014], "PBEsol": [0.952, 0.951], "LDA": [0.979, 0.977], "HSE06": [1.092, 1.09]}, "agreement": "Every method puts the defect's binding energy to the wall within 0.02 of zero. Every method puts the barrier of the step through the defect, as the mean of its two directions, less the clean wall's within 0.02 of zero. The methods agree on the sign of the highest climb to pass the defect, in the harder direction, less the clean wall's barrier, and span 14% of the largest value.", "as_the_wall_passes": {"states": ["defect deep in A", "wall 7.5 Å below the defect", "top of band 1", "wall 2.5 Å below the defect", "top of band 2", "wall 2.5 Å above the defect", "top of band 3", "wall 7.5 Å above the defect", "defect deep in B"], "energies_eV": {"r²SCAN+rVV10": [0.0, -0.001, 0.908, 0.0, 0.868, 0.087, 0.976, 0.011, 0.0], "r²SCAN": [0.0, 0.0, 0.941, -0.001, 0.901, 0.092, 1.015, 0.012, 0.001], "PBEsol": [0.0, 0.0, 0.887, -0.001, 0.843, 0.083, 0.951, 0.01, 0.0], "LDA": [0.0, -0.001, 0.918, -0.001, 0.868, 0.078, 0.978, 0.009, 0.0], "HSE06": [0.0, 0.0, 1.017, 0.001, 0.979, 0.096, 1.092, 0.013, 0.001]}}, "in_r²SCAN+rVV10": {"clean_wall_energy_mJ_per_m2": -39, "single_domain": {"lattice_Å": {"a": 5.231, "b": 5.018, "c": 5.043}, "change_of_polarisation_as_the_wall_passes_by_Berry_phases_µC_per_cm2": 136.1}, "deep_in_A": {"H in place of O": {"distances_to_the_nearest_counter_ions_Å": [2.1, 2.21, 2.24, 3.23], "Bader_charge": -0.65}, "furthest_move_of_a_host_atom": "O, by 0.13 Å"}, "deep_in_B": {"H in place of O": {"distances_to_the_nearest_counter_ions_Å": [2.1, 2.21, 2.24, 3.23], "Bader_charge": -0.65}, "furthest_move_of_a_host_atom": "O, by 0.13 Å"}, "at_the_lowest_of_the_wall's_places": {"H in place of O": {"distances_to_the_nearest_counter_ions_Å": [2.1, 2.21, 2.24, 3.24], "Bader_charge": -0.65}, "furthest_move_of_a_host_atom": "O, by 0.13 Å"}}, "from_the_last_filled_level_to_the_first_empty_one_on_the_k-mesh_deep_in_A_deep_in_B_and_at_the_lowest_place_eV": {"about": "The charged sheet bends the bands across this cell, which can narrow these by 1 eV or more, and in a squat cell its images can widen them. So they're neither the crystal's gap nor a lone defect's level.", "r²SCAN+rVV10": [4.61, 4.61, 4.61], "HSE06": [5.67, 5.67, 5.66], "with_the_walls_and_no_defect": {"r²SCAN+rVV10": 5.1, "HSE06": 6.25}}, "structure_in_r²SCAN+rVV10": {"about": "The atoms within 3.9 Å of the defect at the lowest of the wall's places, in Å from it.", "atoms": ["H 0.000 0.000 0.000", "Hf -0.730 0.896 -1.757", "Hf 1.869 0.529 1.053", "Hf -0.744 -1.837 1.046", "O 0.549 -0.726 2.259", "O 0.009 2.538 -0.659", "O -0.004 -2.585 -0.667", "O 0.536 -0.667 -2.570", "O 0.530 1.861 1.956", "O -2.481 -1.218 0.004", "O 2.482 -1.219 0.032", "O -2.503 1.389 -0.671", "O 2.513 1.382 -0.669", "O -1.967 -0.548 2.365", "Hf 1.818 -2.089 -1.674", "O -1.985 -0.532 -2.639", "Hf -3.237 0.507 1.013", "O -1.992 2.083 1.977", "Hf -0.727 0.847 3.359", "O 0.557 1.938 -3.057", "Hf -0.718 3.453 1.014"]}, "run_times": ["r²SCAN+rVV10 relaxation of the unit cell in our DFT code, with starts or steps proposed by the learned potential PET-MAD, and its Berry phases (12 atoms): 73 s on 8 vCPUs (AMD EPYC).", "r²SCAN+rVV10 relaxations and elastic bands of a clean wall in our DFT code, with starts or steps proposed by the learned potential PET-MAD (84 atoms): 2,595 s on 8 vCPUs (AMD EPYC).", "r²SCAN+rVV10 single points in our DFT code, with a search for lower electronic states, 2 runs (84 to 168 atoms): 558 to 1,245 s each on 8 vCPUs (AMD EPYC).", "r²SCAN+rVV10 relaxations and elastic bands of the clean wall in the defect's cell, in our DFT code, with starts or steps proposed by the learned potential PET-MAD (168 atoms): 2,444 s on 16 vCPUs (AMD EPYC).", "r²SCAN+rVV10 relaxations of the defect with the wall at one place, in our DFT code, with starts or steps proposed by the learned potential PET-MAD, 6 runs (168 atoms): 246 to 432 s each on 16 vCPUs (Intel Xeon, Intel Xeon 6975P-C).", "r²SCAN+rVV10 relaxations in our DFT code, where the defect's forms at the wall's places differed, from each other's: 11 s on 16 vCPUs (Intel Xeon).", "a search by the learned potential PET-MAD for forms of the defect with one anion moved far, and r²SCAN+rVV10 relaxations in our DFT code of any low ones, 6 runs: 65 to 179 s each on 16 vCPUs (AMD EPYC, AMD EPYC 9755, Intel Xeon, Intel Xeon 6975P-C).", "r²SCAN+rVV10 elastic bands of one step of the wall, in our DFT code, with starts or steps proposed by the learned potential PET-MAD, 3 runs (168 atoms): 1,773 to 3,810 s each on 16 vCPUs (Intel Xeon).", "r²SCAN relaxation of the unit cell in our DFT code, with starts or steps proposed by the learned potential PET-MAD, and its Berry phases (12 atoms): 61 s on 8 vCPUs (AMD EPYC).", "r²SCAN single points in our DFT code, with a search for lower electronic states (168 atoms): 1,211 s on 8 vCPUs (AMD EPYC).", "PBEsol relaxation of the unit cell in our DFT code, with starts or steps proposed by the learned potential PET-MAD, and its Berry phases (12 atoms): 63 s on 8 vCPUs (AMD EPYC).", "PBEsol single points in our DFT code, with a search for lower electronic states (168 atoms): 417 s on 8 vCPUs (AMD EPYC).", "LDA relaxation of the unit cell in our DFT code, with starts or steps proposed by the learned potential PET-MAD, and its Berry phases (12 atoms): 55 s on 8 vCPUs (AMD EPYC).", "LDA single points in our DFT code, with a search for lower electronic states (168 atoms): 275 s on 8 vCPUs (AMD EPYC).", "HSE06 relaxation of the unit cell in our DFT code, with starts or steps proposed by the learned potential PET-MAD (12 atoms): 63 s on 8 vCPUs (AMD EPYC).", "HSE06 single points in our DFT code, with a search for lower electronic states (168 atoms): 107 s on one H200.", "r²SCAN+rVV10 single points in our DFT code, with a search for lower electronic states (168 atoms): 1,309 s on 16 vCPUs (AMD EPYC).", "r²SCAN single points in our DFT code, with a search for lower electronic states (168 atoms): 1,476 s on 16 vCPUs (AMD EPYC).", "PBEsol single points in our DFT code, with a search for lower electronic states (168 atoms): 571 s on 16 vCPUs (AMD EPYC 9755).", "LDA single points in our DFT code, with a search for lower electronic states (168 atoms): 566 s on 16 vCPUs (Intel Xeon).", "HSE06 single points in our DFT code, with a search for lower electronic states (168 atoms): 13,540 s on 16 vCPUs (Intel Xeon)."]}